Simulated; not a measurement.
{"formula": "Li2VO2(PO4)", "space_group": "Pna2_1", "property": "Seebeck coefficient against doping and temperature", "of": {"carriers": "holes"}, "method": {"name": "Boltzmann equation at a constant relaxation time, on r²SCAN's bands with spin–orbit coupling", "program": "The DFT code and BoltzTraP2 26.3.1", "known_error": "In our only tests with gaps over 1 eV in r²SCAN, on three oxides and TiCoSb, whose gaps reach 2.2 eV, it fell short of all 14 measured coefficients, typically by a third. Our checks add no k-points between the lines that a note describes, so a value can occasionally be off by several times what they show, above all where many bands cross near an edge, as in a supercell."}, "notes": ["Each mass is that of one parabolic band with as many holes and the same conductivity or Seebeck coefficient.", "The values without an axis are for grains of all orientations side by side.", "While one sign of carrier conducts, the coefficient depends on how the relaxation time changes with energy, and not on its length. The second set of values has scattering in proportion to the density of states, which in doped crystals missed measurements by more, nearly always falling short, and sometimes had the wrong sign.", "Doping only moves the Fermi level in the static crystal's bands, which is crude at 10²¹ per cm³. Phonon drag and polarons are left out, and whether the crystal can be so doped or so heated isn't calculated.", "The remaining notes are on the crystal's structure and ground state.", "In a chromate or an alkali metal's vanadate, the gap in r²SCAN can be too wide, as four were by 15 to 23% in our tests."], "caution": "Some of these results are doubtful; see the notes after them.", "structure": {"cell": {"a": 10.295, "b": 4.63, "c": 8.52}, "sites": [["Li", "4a", 0.0885, 0.0262, 0], ["Li", "4a", 0.1317, 0.5343, 0.2976], ["V", "4a", 0.1094, 0.481, 0.6792], ["P", "4a", 0.2181, 0.0827, 0.4809], ["O", "4a", 0.0121, 0.2992, 0.1501], ["O", "4a", 0.0489, 0.2564, 0.8064], ["O", "4a", 0.0817, 0.232, 0.4894], ["O", "4a", 0.2125, 0.7361, 0.1182], ["O", "4a", 0.215, 0.757, 0.49], ["O", "4a", 0.221, 0.6876, 0.8236]], "relaxed_in": "r²SCAN", "starting_structure": "a calculated one from the Materials Project"}, "values": {"net_doping_per_cm3": [1e+18, 1e+19, 1e+20, 1e+21], "seebeck_coefficient_microvolt_per_K": {"300 K": [770, 572, 374, 178], "600 K": [824, 625, 427, 228], "900 K": [862, 664, 466, 268]}, "seebeck_coefficient_with_scattering_by_density_of_states_microvolt_per_K": {"300 K": [722, 524, 328, 144], "600 K": [808, 609, 411, 217], "900 K": [853, 655, 456, 260]}, "seebeck_coefficient_by_axis_microvolt_per_K": {"a": {"300 K": [746, 548, 350, 152], "600 K": [812, 614, 415, 219], "900 K": [859, 661, 463, 267]}, "b": {"300 K": [768, 570, 372, 177], "600 K": [823, 625, 426, 228], "900 K": [868, 669, 471, 274]}, "c": {"300 K": [782, 583, 385, 188], "600 K": [828, 630, 431, 231], "900 K": [859, 661, 462, 264]}}, "conductivity_over_relaxation_time_1e18_per_ohm_m_s": {"300 K": [0.0032, 0.032, 0.31, 2.8], "600 K": [0.0019, 0.019, 0.19, 1.8], "900 K": [0.0014, 0.014, 0.14, 1.4]}, "conductivity_over_relaxation_time_by_axis_1e18_per_ohm_m_s": {"a": {"300 K": [0.0018, 0.018, 0.17, 1.4], "600 K": [0.00092, 0.0092, 0.091, 0.82], "900 K": [0.00066, 0.0066, 0.066, 0.62]}, "b": {"300 K": [0.0034, 0.034, 0.34, 3.0], "600 K": [0.002, 0.02, 0.2, 1.9], "900 K": [0.0015, 0.015, 0.15, 1.4]}, "c": {"300 K": [0.0044, 0.043, 0.43, 4.0], "600 K": [0.0028, 0.028, 0.28, 2.6], "900 K": [0.0021, 0.021, 0.21, 2.0]}}, "fermi_level_below_the_valence_band_top_eV": {"300 K": [-0.18, -0.12, -0.06, 0.01], "600 K": [-0.41, -0.29, -0.17, -0.05], "900 K": [-0.66, -0.48, -0.3, -0.11]}, "conductivity_mass_in_electron_masses": {"300 K": [8.9, 8.9, 9.0, 10], "600 K": [15, 15, 15, 16], "900 K": [20, 20, 20, 21]}, "seebeck_mass_in_electron_masses": {"300 K": [8.5, 8.5, 8.5, 7.9], "600 K": [6.4, 6.4, 6.4, 6.1], "900 K": [5.8, 5.8, 5.8, 5.6]}, "highest_power_factor_over_relaxation_time_1e10_W_per_m_K2_s": {"300 K": 8.9, "600 K": 9.2, "900 K": 9.7}, "doping_at_that_power_factor_per_cm3": {"300 K": 9e+20, "600 K": 1e+21, "900 K": 1e+21}, "seebeck_coefficient_at_that_power_factor_microvolt_per_K": {"300 K": 191, "600 K": 228, "900 K": 268}, "gap_of_these_bands_eV": 3.54}, "ground_state": {"method": "r²SCAN", "program": "dft", "energy_above_hull_meV_per_atom": 4, "magnetic_order": "none"}, "notes_on_the_results": {"notes": ["The holes are so heavy that they may hop rather than move in bands, which the calculation assumes.", "The bands have a gap of 3.54 eV, against a gap of 3.55 eV without spin–orbit coupling.", "Within 0.3 eV of their top, the valence bands have maxima at the zone-boundary point k = (0.5, 0, 0) (one valley, shared by 2 bands), at a point near k = (0.5, 0.24, 0.5) (2 valleys, 0.07 eV lower), at the zone-boundary point k = (0.5, 0.5, 0) (one valley, 0.09 eV lower), at the zone-boundary point k = (0.5, 0, 0.5) (one valley, shared by 3 bands of one spin, 0.13 eV lower) and further off at other points. Here k is in the reciprocal axes of the conventional cell. Valleys with a barrier of under 15 meV between them count as one. Where the coupling parts the spins, a valley that is named for a point may lie beside it. Where two bands cross, the interpolation can make the crossing look like a valley.", "The sums count the calculated bands' states within 1.2 eV of the band edges, with BoltzTraP2's limit on the Fermi function's argument (fd._FD_XMAX) set to 60. For the second set, our script finds the mean squared velocity at each energy in bins of 0.005 meV, on up to eight randomly shifted k-meshes.", "BoltzTraP2 interpolated the bands from 161 k-points that symmetry leaves distinct, and misses further points near the edges by about 3 meV. The crystal's lattice planes lie up to 10.3 Å apart, so each k-point near a band edge was put on a line of 12 across the zone, at right angles to those planes. As a check, the sums were repeated with lines of half as many, and with a Fourier series that is smoother from one line to the next, each time with other random shifts. That changes the given tables of Seebeck coefficients and conductivities by 5% or less, with a coefficient's size taken as at least 86 μV/K and at most 500.", "The highest power factor is sought among the dopings of 10¹⁷ to 10²¹ per cm³ that give the coefficient the carriers' own sign, and leave the Fermi level within 0.5 eV of the gap. At 600 and 900 K it is still rising at one of those limits."]}, "run_times": {"this_property": ["r²SCAN+SOC single point with band energies, 2 runs (40 atoms, 45 k-points): 68 s (bands at 26 k-points) and 3.5 min (bands at 70 k-points) on 16 vCPUs (Intel Xeon).", "r²SCAN+SOC single point with band energies (40 atoms, 45 k-points, bands at 111 k-points): 8.6 min on 16 vCPUs (Intel Xeon).", "BoltzTraP2, band interpolation and Boltzmann transport, 3 runs (40 atoms, 62 bands): from 46 s to 56 s (both of those: 161 irreducible k-points) on 4 vCPUs (AMD EPYC), summing to 2.5 min.", "BoltzTraP2, band interpolation and search for valleys (40 atoms, 62 bands, 56 irreducible k-points): 2 s on 4 vCPUs (AMD EPYC).", "Together these used 3.7 vCPU-hours."]}}